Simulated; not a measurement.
{"formula": "C21H15BrOS", "space_group": "P-1", "property": "relaxed structure and formation energy", "method": {"name": "r²SCAN+rVV10", "program": "dft", "known_error": "On molecular and organic crystals with hydrogen in our tests, none with a Hubbard U, it put 14 formation energies 0.1 eV per atom below their measured enthalpies, and made volumes 5% too small, on average. Its competing phases and elements may have used any of our builds. Put on one zero, their energies agreed within 0.13 meV per atom in nine of ten, but about one magnetic run in fifty ended in another state."}, "notes": ["The hull is built from a list of measured and predicted phases of these elements, in the same method. Most of those were relaxed by a learned potential and then loosely by DFT, which in a few left the potential's cell as it was.", "The formation energy leaves out zero-point energy, which matters with so much hydrogen.", "The cohesive energy is relative to free atoms, and not to free molecules.", "An organic compound can lie far above the hull and still keep, since its bonds change only over high barriers.", "The groups are judged by their atoms' distances, and leave out bonds to metals.", "A label such as C1 counts that element's sites, in the structure's order.", "The formation energy is relative to graphite, H₂ molecules, O₂ molecules, orthorhombic S₈ and solid Br₂.", "Our list of phases has no other structure of this formula, so none was compared.", "In a crystal of molecules, the gap in r²SCAN+rVV10 was typically 35 to 45% narrower than by G₀W₀ in our tests."], "structure": {"cell": {"a": 7.651, "b": 9.009, "c": 12.516, "alpha": 101.04, "beta": 107.62, "gamma": 88.88}, "sites": [["C", "2i", 0.0145, 0.1619, 0.2649], ["C", "2i", 0.056, 0.3787, 0.81], ["C", "2i", 0.0964, 0.5161, 0.8862], ["C", "2i", 0.1324, 0.9, 0.5959], ["C", "2i", 0.1387, 0.8983, 0.7088], ["C", "2i", 0.1574, 0.1951, 0.1415], ["C", "2i", 0.164, 0.2578, 0.3265], ["C", "2i", 0.1724, 0.32, 0.7479], ["C", "2i", 0.2047, 0.5342, 0.4737], ["C", "2i", 0.2048, 0.188, 0.0426], ["C", "2i", 0.2562, 0.5974, 0.8992], ["C", "2i", 0.2562, 0.2823, 0.2467], ["C", "2i", 0.2825, 0.9539, 0.5723], ["C", "2i", 0.2991, 0.9543, 0.7972], ["C", "2i", 0.3314, 0.4032, 0.7618], ["C", "2i", 0.3589, 0.2749, 0.052], ["C", "2i", 0.3753, 0.5438, 0.8361], ["C", "2i", 0.409, 0.3693, 0.2543], ["C", "2i", 0.4411, 0.0082, 0.6603], ["C", "2i", 0.448, 0.0088, 0.7728], ["C", "2i", 0.4613, 0.366, 0.1563], ["H", "2i", 0.0034, 0.5607, 0.9334], ["H", "2i", 0.0096, 0.8588, 0.5268], ["H", "2i", 0.0672, 0.5512, 0.42], ["H", "2i", 0.1239, 0.121, 0.962], ["H", "2i", 0.1413, 0.2114, 0.69], ["H", "2i", 0.2175, 0.587, 0.5619], ["H", "2i", 0.2741, 0.954, 0.4842], ["H", "2i", 0.3081, 0.5851, 0.4466], ["H", "2i", 0.2851, 0.7062, 0.9572], ["H", "2i", 0.3076, 0.9528, 0.8848], ["H", "2i", 0.3977, 0.2762, 0.9756], ["H", "2i", 0.4239, 0.3564, 0.7146], ["H", "2i", 0.4286, 0.9501, 0.1578], ["H", "2i", 0.4419, 0.9502, 0.3586], ["H", "2i", 0.4876, 0.4362, 0.3358], ["O", "2i", 0.0109, 0.1218, 0.1521], ["S", "2i", 0.2367, 0.3337, 0.4727], ["Br", "2i", 0.1649, 0.7319, 0.21]], "relaxed_in": "r²SCAN+rVV10", "before_relaxation": {"source": "a measured one from the Crystallography Open Database", "space_group": "P-1", "cell": {"a": 7.745, "b": 9.24, "c": 12.679, "alpha": 101.48, "beta": 107.09, "gamma": 90.93}, "sites": [["C", "2i", 0.0186, 0.1665, 0.2663], ["C", "2i", 0.054, 0.3752, 0.8119], ["C", "2i", 0.0918, 0.5131, 0.8829], ["C", "2i", 0.1258, 0.8978, 0.5957], ["C", "2i", 0.1351, 0.8938, 0.7064], ["C", "2i", 0.1606, 0.1977, 0.1433], ["C", "2i", 0.1668, 0.2629, 0.3261], ["C", "2i", 0.1707, 0.3155, 0.7533], ["C", "2i", 0.2047, 0.5374, 0.4653], ["C", "2i", 0.207, 0.1898, 0.0448], ["C", "2i", 0.2508, 0.5952, 0.8952], ["C", "2i", 0.2596, 0.2857, 0.2466], ["C", "2i", 0.2757, 0.951, 0.5716], ["C", "2i", 0.2968, 0.947, 0.7927], ["C", "2i", 0.3289, 0.3995, 0.7663], ["C", "2i", 0.3602, 0.2764, 0.0537], ["C", "2i", 0.3713, 0.5408, 0.836], ["C", "2i", 0.4131, 0.3726, 0.2538], ["C", "2i", 0.4345, 0.0011, 0.6569], ["C", "2i", 0.4453, 0.0003, 0.7675], ["C", "2i", 0.4641, 0.3682, 0.1569], ["H", "2i", 0.0122, 0.5506, 0.922], ["H", "2i", 0.0189, 0.8648, 0.5376], ["H", "2i", 0.0796, 0.5474, 0.4283], ["H", "2i", 0.1391, 0.1296, 0.9767], ["H", "2i", 0.1438, 0.2217, 0.7065], ["H", "2i", 0.2393, 0.5964, 0.5408], ["H", "2i", 0.2687, 0.9527, 0.4974], ["H", "2i", 0.2783, 0.5705, 0.4242], ["H", "2i", 0.2779, 0.688, 0.9435], ["H", "2i", 0.3045, 0.9466, 0.8672], ["H", "2i", 0.3959, 0.2742, 0.9895], ["H", "2i", 0.4085, 0.3607, 0.7275], ["H", "2i", 0.4479, 0.9645, 0.1749], ["H", "2i", 0.4654, 0.9644, 0.36], ["H", "2i", 0.4803, 0.4325, 0.3223], ["O", "2i", 0.013, 0.1238, 0.1539], ["S", "2i", 0.2369, 0.3453, 0.4703], ["Br", "2i", 0.1652, 0.7373, 0.2066]]}}, "values": {"formation_energy_eV_per_atom": -0.016, "energy_above_hull_meV_per_atom": 189, "cohesive_energy_eV_per_atom": 5.26, "band_gap_eV": 2.8, "gap_is_direct": false, "least_direct_gap_eV": 2.81, "density_g_per_cm3": 1.63, "volume_Å3_per_atom": 10.34, "magnetic_order": "none", "covalent_groups_of_non_metals_per_formula_unit": {"C21H15BrOS": 1}, "dimensions_of_bonding": 0, "is_polar": false, "nearest_neighbours_Å": {"C–H": 1.08, "C–O": 1.36, "C–C": 1.38, "C–S": 1.74, "C–Br": 1.9}, "neighbours": {"C1 and C6": "2 C at 1.38 to 1.45 Å and 1 O at 1.36 to 1.38 Å", "C2": "2 C at 1.39 Å (122° apart) and 1 Br at 1.90 Å", "C3, C4, C8, C10, C11, C13, C14, C15, C16, C18, C19 and C20": "1 H at 1.08 Å and 2 C at 1.38 to 1.41 Å (C–C–C 116 to 122°)", "C5, C12, C17 and C21": "3 C at 1.39 to 1.47 Å", "C7": "2 C at 1.38 and 1.44 Å (106° apart) and 1 S at 1.74 Å", "C9": "3 H at 1.09 Å and 1 S at 1.82 Å", "H1, H2, H3, H4, H5, H6, H7, H8, H9, H10, H11, H12, H13, H14 and H15": "1 C at 1.08 to 1.09 Å", "O": "2 C at 1.36 and 1.38 Å (107° apart)", "S": "2 C at 1.74 and 1.82 Å (102° apart)", "Br": "1 C at 1.90 Å"}, "lowest_mixture_of_other_formulas": [{"formula": "C", "share_of_atoms": 0.462}, {"formula": "CH4", "space_group": "I-43m", "share_of_atoms": 0.385, "formation_energy_eV_per_atom": -0.258, "structure_is_from": "the Materials Project"}, {"formula": "(H3O)Br", "space_group": "R3m", "share_of_atoms": 0.128, "formation_energy_eV_per_atom": -0.827, "structure_is_from": "the Materials Project"}, {"formula": "S", "share_of_atoms": 0.026}], "energy_above_that_mixture_meV_per_atom": 189}, "measured": ["Measured at 120 K: a = 7.745 Å, b = 9.240 Å, c = 12.679 Å, α = 101.48°, β = 107.09° and γ = 90.93° (Choi et al., Acta Crystallographica E, 2006; COD 2210682). The relaxed volume is 4.8% smaller. In the measured cell, the relaxed fractional coordinates put every atom but H within 0.12 Å of its measured place, and every H within 0.38 Å. A measured place of H is often rough, above all where it was found with X-rays, which hardly see H and put it too near the atom that it is bonded to."], "notes_on_the_results": {"notes": ["DFT reaches this structure both by itself and after a learned potential has taken the relaxation's first steps. No distortion of lower symmetry was looked for, except any that an order of spins or orbitals brings, so the crystal may be unstable against one.", "The strongest bonds, judged by their lengths, form separate C₂₁H₁₅OSBr groups, and the shortest contact between those is H–H at 2.18 Å. Between atoms other than H it is C–C at 3.23 Å.", "No moments survive from a start with parallel spins.", "The band gap is indirect, from the zone-boundary point k = (0.5, 0, 0) to the zone-boundary point k = (0, 0, 0.5). The least direct gap lies at the zone-boundary point k = (0, 0, 0.5). Here k is in the reciprocal axes of the conventional cell."]}, "run_times": {"relaxation_and_ground_state": ["The learned potential PET-MAD, first guess at the structure, which DFT may not use (78 atoms): 69 s on 4 vCPUs (AMD EPYC).", "r²SCAN+rVV10 single point, 2 runs (78 atoms, 12 k-points, spin-polarised): 35 to 36 s each on 16 vCPUs (Intel Xeon).", "r²SCAN+rVV10 relaxation, 4 runs (78 atoms): from 16 s (12 k-points, 2 steps) to 57 s (12 k-points, 12 steps) on 16 vCPUs (Intel Xeon), summing to 2.9 min.", "r²SCAN+rVV10 single point with band energies, 3 runs (78 atoms, 12 k-points): from 24 s (bands at 30 k-points) to 77 s (bands at 84 k-points) on 16 vCPUs (Intel Xeon), summing to 2.1 min.", "Together these used 1.7 vCPU-hours."]}}